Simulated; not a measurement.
{"formula": "Cd2P6O17", "space_group": "P2_1/c", "property": "point defect", "of": {"defect": "interstitial Li"}, "method": {"name": "r²SCAN supercell at one k-point, searched from several starting structures in PBEsol, corrected for its size, and set against HSE06's band edges", "program": "VASP 6.6.1, with our DFT code for the band edges and the permittivity, and pydefect 0.10.1 for the correction"}, "notes": ["Only its likeliest places were calculated, so a lower one may have been missed. Only the nearest neighbours are listed, so longer bonds may be left out. HSE06 often makes so wide a gap too narrow, by a few tenths of an eV or, in the widest, by over 2 eV, so levels may lie further from one edge or both than is given, and one just inside the true gap may be missed. The edges' error also passes into the formation energies of charged states, and of those with a shallow or localised carrier.", "The remaining notes are on the crystal's structure and ground state.", "The gap in r²SCAN is typically 20 to 30% too narrow, by our tests."], "caution": "Some of these results are doubtful; see the notes after them.", "structure": {"cell": {"a": 5.518, "b": 18.145, "c": 7.64, "beta": 111.66}, "sites": [["Cd", "4e", 0.4042, 0.0722, 0.6421], ["P", "4e", 0.0064, 0.0299, 0.1948], ["P", "4e", 0.2123, 0.6773, 0.0269], ["P", "4e", 0.2354, 0.6689, 0.4216], ["O", "2a", 0, 0, 0], ["O", "4e", 0.0115, 0.1178, 0.1578], ["O", "4e", 0.0136, 0.1275, 0.5345], ["O", "4e", 0.1019, 0.7402, 0.4605], ["O", "4e", 0.2392, 0.5117, 0.279], ["O", "4e", 0.2654, 0.0113, 0.3423], ["O", "4e", 0.3228, 0.6875, 0.2538], ["O", "4e", 0.442, 0.6651, 0.9751], ["O", "4e", 0.4503, 0.6396, 0.5841]], "relaxed_in": "r²SCAN", "starting_structure": "a measured one from the Crystallography Open Database"}, "values": {"host_band_gap_eV": 6.45, "stable_charges": [1], "further_charges_may_be_stable": true, "transition_levels": [], "formation_energy_with_fermi_level_at_valence_band_top_eV": {"+1": -2.69}, "formation_energy_with_fermi_level_in_mid_gap_eV": 0.53, "growth_for_these_energies": {"favours_the_defect": "most", "chemical_potentials_from_elements_at_0_K_eV": {"Li": -3.3}, "in_equilibrium_with": ["elemental P", "solid CdP₂O₆ from the Materials Project", "solid CdP₄O₁₁ from the Materials Project", "solid LiPO₃ from the Materials Project"]}}, "ground_state": {"method": "r²SCAN", "program": "our DFT code", "energy_above_hull_meV_per_atom": 2, "magnetic_order": "none"}, "notes_on_the_results": {"notes": ["By its imaginary polar vibration the perfect crystal would distort at 0 K, and these numbers are for the undistorted form.", "Charges from +1 to −1 were calculated, in a supercell of 150 atoms whose images lie 10.9 Å apart. There, at one mean-value k-point, away from Γ, VASP relaxed seven defect structures with PBEsol, and then, with r²SCAN, the best at each charge that the defect held. A relaxation stops, often at its first step in the second functional, once it is predicted to gain under 4 meV more in the first or 8 meV in the second, and that gain is counted. One that runs out of steps may have up to 50 meV left. The size correction (after Kumagai and Oba) uses a static permittivity taken as 4.6 to 8.6 by axis. In our DFT code's perturbation theory with r²SCAN a polar vibration is imaginary, at 31i cm⁻¹, so the crystal has no static permittivity of its own, and that vibration is taken as real and very soft.", "Aligned by the mean electrostatic potential, HSE06's valence-band top lies 0.85 eV below r²SCAN's, and its conduction-band bottom 0.38 eV above r²SCAN's, whose gap is 5.21 eV with the supercell's settings. Unless it is said below, a deep level stays put while those edges move, so its depth changes by that edge's shift.", "At a charge of +1, it has 4 O at 1.95 to 2.29 Å. At a charge of −1, it has 3 O at 1.82 to 1.86 Å, and one Cd atom has moved 1.9 Å away from it.", "These energies put the crystal 2 meV per atom above its competing phases of other formulas, which is within the functional's error, so it is taken as level with them, which narrows the chemical potentials' range or fixes them. From its element at 0 K, whatever else that would form, it costs 3.30 eV less.", "The following capture's numbers are only for information, and aren't settled, since the energy of one of its two charges isn't. At a charge of −1 the defect can capture a hole from the valence-band top, which frees 5.15 eV. The atoms then move, by 17.8 amu^½ Å in mass-weighted distance, and give 1.73 eV to phonons, so the emission peaks at 3.42 eV. Of that relaxation, 0.25 eV is the correction for the cell's size, mostly for the ions' polarisation beyond it. The motion and its forces are only those within the cell. By the forces that set off that motion, the phonons' mean energy is 51 meV, and so the Huang–Rhys factor is 34. That makes the band 0.70 eV wide at half its height in the cold, and 0.80 eV at 300 K. The two states' parabolas cross 1.7 eV up, which is the classical barrier to capture without light. Any error in HSE06's gap passes into these energies. This capture is at the level (0/−1), 5.15 eV above the valence-band top and 1.30 eV below the conduction-band bottom. That isn't among the levels above, since the state at a charge of 0 misses being stable by 0.22 eV where it comes nearest. In that state, with one unpaired electron and 60% of the atoms' spin on one Cd, it has 3 O at 1.86 to 1.90 Å, and 2 O atoms have moved 0.8 to 0.9 Å off their sites.", "At a charge of −1 the defect has more electrons than its kind usually holds. The extra electrons may be trapped on the host's atoms beside it, and no run shows whether they would be lower if trapped far away.", "A charge more negative than 0 would be unusual for this defect, and isn't counted. Whether a charge more negative than +1 is stable isn't known, since that turns on an energy that this method can't give.", "These numbers aren't settled, and are only for information. With the Fermi level at the valence-band top, the formation energy came out at 2.89 eV at a charge of 0 and 8.04 eV at −1. Counted from the valence-band top, the runs put the level (+1/−1) at 5.36 eV.", "O₂ is taken as no richer than at 1000 K and 1 bar, and all else is at 0 K. With the Fermi level less than 2.69 eV above the valence-band top its energy is below zero, so it would form until it had pushed the Fermi level back."], "on_the_method": {"known_error": "This sort of defect wasn't checked systematically, but donors' levels deeper than 0.1 eV were 0.4 eV from measured ones on average, and anion vacancies' 0.6 eV; formation energies were 0.5 eV off for Schottky and Frenkel pairs, nearly all in halides, and a like calculation of neutral oxygen vacancies was 0.8 eV off."}}, "run_times": {"this_property": ["Our DFT code, r²SCAN single point (50 atoms, 16 k-points): 8 s on 16 vCPUs (AMD EPYC).", "Our DFT code, HSE06 single point with band energies (50 atoms, 10 k-points, bands at 3 k-points): 4.5 min on 32 vCPUs (Intel Xeon).", "Our DFT code, r²SCAN single point with band energies (50 atoms, 24 k-points, bands at 4 k-points): 15 s on 16 vCPUs (AMD EPYC).", "Our DFT code, r²SCAN DFPT Γ-point phonons, permittivity and Born charges with their ground state (50 atoms, 16 k-points, further k-points of its own for the field's response): 6.1 min on 16 vCPUs (Intel Xeon).", "pydefect, finite-size charge corrections, 10 runs: 3 to 5 s each on 4 vCPUs (AMD EPYC), summing to 33 s.", "Its runs, timed or not, include those on the perfect crystal, and any on an element, but not those behind its hull of competing phases."]}}